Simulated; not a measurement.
{"formula": "LaFeO4", "space_group": "I4_1/amd", "property": "electric field gradients and quadrupole couplings", "method": {"name": "r²SCAN+U (U = 2.5 eV on Fe)", "program": "dft", "known_error": "In our tests on 74 crystals, none a known magnet or with a U, 83 quadrupole couplings lay typically 10% from the measured ones, but small ones can be far off, and in four salts with nearly degenerate d orbitals Fe's Mössbauer splittings were mostly 1.6 to 3 times too large."}, "notes": ["The gradients are for atoms at rest. Vzz is the tensor's principal value of largest size. A coupling is the size of eQVzz/h, for the isotope's tabulated quadrupole moment Q (Stone, IAEA, INDC(NDS)-0833, 2021).", "The gradients are those of the magnetic state, whose order, uneven filling of the orbitals or slight distortion can give a site a gradient or an asymmetry that the structure's symmetry forbids. Where it makes a site's atoms differ, the largest is given. An NQR line leaves out the hyperfine field of that order, which would split it.", "The remaining notes are on the crystal's structure and ground state.", "In our tests on oxides, the gap in r²SCAN with a U missed measured ones by 0.5 eV on average, and was about as often too wide as too narrow.", "r²SCAN+U can choose the wrong magnetic order, or give one to a crystal that really has none."], "caution": "The crystal's structure or ground state is in some doubt; see the notes after the results.", "values": {"sites": {"La": {"Vzz_1e21_V_per_m2": -9.95, "asymmetry": 0.0, "Vzz_axis": "along c", "isotope": "139La", "quadrupole_coupling_size_MHz": 49.6, "highest_NQR_line_MHz": 10.6}, "Fe": {"Vzz_1e21_V_per_m2": -1.65, "asymmetry": 0.0}, "O": {"Vzz_1e21_V_per_m2": 9.18, "asymmetry": 0.36, "isotope": "17O", "quadrupole_coupling_size_MHz": 5.68, "highest_NQR_line_MHz": 1.66}}}, "structure": {"origin_choice": 2, "cell": {"a": 7.383, "c": 6.618}, "sites": [["La", "4a", 0, 0.75, 0.125], ["Fe", "4b", 0, 0.25, 0.375], ["O", "16h", 0, 0.0792, 0.1995]], "relaxed_in": "r²SCAN+U (U = 2.5 eV on Fe)", "starting_structure": "a calculated one from the Alexandria database"}, "ground_state": {"method": "r²SCAN+U", "program": "dft", "energy_above_hull_meV_per_atom": 204, "magnetic_order": "ferromagnetic", "kind_of_order_is_decided_in_this_method": false}, "notes_on_the_results": {"notes": ["The remaining notes are on the crystal's structure and ground state.", "The magnetic order is undecided, since the lowest states are too close to rank with confidence.", "The gap depends on the order: in r²SCAN+U and on the same k-points, another state, with opposed spins and no net moment, has a gap that is 0.37 eV wider.", "The electrons with a U may settle in several states, and this is the lowest that a search found in this cell."]}, "run_times": {"this_property": ["r²SCAN+U single point with electric field gradients (12 atoms, 6×6×6 k-mesh, spin-polarised): 32 s on 4 vCPUs (AMD EPYC)."]}}